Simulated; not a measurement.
{"formula": "C6H4CuNO2", "space_group": "Fdd2", "property": "electric field gradients and quadrupole couplings", "method": {"name": "r²SCAN+rVV10", "program": "dft", "known_error": "In our tests on 74 crystals, 83 quadrupole couplings of various elements lay typically 10% from the measured ones, and within 25% four times in five, though small ones can be far off."}, "notes": ["The gradients are for atoms at rest. Vzz is the tensor's principal value of largest size. A coupling is the size of eQVzz/h, for the isotope's tabulated quadrupole moment Q (Stone, IAEA, INDC(NDS)-0833, 2021). A site's number counts its element's sites in the structure's order.", "Our tests had no ²H, and no ¹⁴N in a molecule. Where water or a CH₃, NH₃ or NH₄ group turns, a measured coupling is an average, and can be far smaller.", "The remaining notes are on the crystal's structure and ground state.", "r²SCAN binds monovalent Cu in oxides too weakly against divalent Cu and the metal, by about 0.1 eV for each Cu atom in our test against measurement. So it makes Cu₂O unstable against CuO and Cu, though the real one is stable.", "r²SCAN+rVV10 puts Cu's and Ag's filled d levels too high, so such a compound's gap is typically 0.6 to 1.1 eV too narrow, and can close."], "caution": "Some of these results are doubtful; see the notes after them.", "structure": {"cell": {"a": 12.194, "b": 26.51, "c": 7.177}, "sites": [["N", "16b", 0.0821, 0.0677, 0], ["H", "16b", 0.0466, 0.111, 0.2319], ["H", "16b", 0.045, 0.1925, 0.0601], ["H", "16b", 0.1165, 0.0309, 0.7508], ["H", "16b", 0.1176, 0.1087, 0.5618], ["Cu", "16b", 0.1043, 0.009, 0.1356], ["C", "16b", 0.0622, 0.1124, 0.0836], ["C", "16b", 0.0621, 0.1575, 0.9872], ["C", "16b", 0.0838, 0.1571, 0.7964], ["C", "16b", 0.0863, 0.2052, 0.6872], ["C", "16b", 0.0999, 0.0672, 0.8147], ["C", "16b", 0.1018, 0.1108, 0.7099], ["O", "16b", 0.0508, 0.2448, 0.7581], ["O", "16b", 0.1237, 0.4508, 0.7728]], "relaxed_in": "r²SCAN+rVV10", "starting_structure": "a measured one from the Crystallography Open Database"}, "values": {"sites": {"N": {"Vzz_1e21_V_per_m2": -5.77, "asymmetry": 0.16, "isotope": "14N", "quadrupole_coupling_size_MHz": 2.85, "highest_NQR_line_MHz": 2.25}, "H1": {"Vzz_1e21_V_per_m2": 2.86, "asymmetry": 0.08, "isotope": "2H", "quadrupole_coupling_size_MHz": 0.197, "highest_NQR_line_MHz": 0.152}, "H2": {"Vzz_1e21_V_per_m2": 2.73, "asymmetry": 0.04, "isotope": "2H", "quadrupole_coupling_size_MHz": 0.188, "highest_NQR_line_MHz": 0.143}, "H3": {"Vzz_1e21_V_per_m2": 2.71, "asymmetry": 0.08, "isotope": "2H", "quadrupole_coupling_size_MHz": 0.187, "highest_NQR_line_MHz": 0.144}, "H4": {"Vzz_1e21_V_per_m2": 2.91, "asymmetry": 0.02, "isotope": "2H", "quadrupole_coupling_size_MHz": 0.201, "highest_NQR_line_MHz": 0.152}, "Cu": {"Vzz_1e21_V_per_m2": -10.5, "asymmetry": 0.36, "Vzz_axis": "along its bonds to N and O", "isotope": "63Cu", "quadrupole_coupling_size_MHz": 55.9, "highest_NQR_line_MHz": 28.5}, "C1": {"Vzz_1e21_V_per_m2": -2.8, "asymmetry": 0.97}, "C2": {"Vzz_1e21_V_per_m2": 3.3, "asymmetry": 0.1}, "C3": {"Vzz_1e21_V_per_m2": 3.32, "asymmetry": 0.26}, "C4": {"Vzz_1e21_V_per_m2": 3.26, "asymmetry": 0.39}, "C5": {"Vzz_1e21_V_per_m2": -3.01, "asymmetry": 0.98}, "C6": {"Vzz_1e21_V_per_m2": 3.22, "asymmetry": 0.04}, "O1": {"Vzz_1e21_V_per_m2": -13.7, "asymmetry": 0.28, "isotope": "17O", "quadrupole_coupling_size_MHz": 8.51, "highest_NQR_line_MHz": 2.52}, "O2": {"Vzz_1e21_V_per_m2": 10.4, "asymmetry": 0.91, "isotope": "17O", "quadrupole_coupling_size_MHz": 6.47, "highest_NQR_line_MHz": 1.74}}}, "ground_state": {"method": "r²SCAN+rVV10", "program": "dft", "energy_above_hull_meV_per_atom": 247, "magnetic_order": "none"}, "notes_on_the_results": {"notes": ["By Löwdin's projections, Cu's d orbitals hold 9.67 electrons, and dxy + dx²−y² − (dxz + dyz)/2 − dz² is +0.26, with z along the axis of Vzz. These counts move charge from anions to cations, so they compare only between sites with like neighbours, and to about 0.03 electron. A positive imbalance makes Vzz more positive, but uneven p orbitals, which aren't counted, often outweigh it.", "Where the asymmetry is near 1, Vzz's sign and axis say little.", "The remaining notes are on the crystal's structure and ground state.", "Its volume ends 6% smaller than in the measured structure from which it began."]}, "run_times": {"this_property": ["r²SCAN+rVV10 single point with electric field gradients (56 atoms, 64 k-points): 37 s on 16 vCPUs (AMD EPYC).", "r²SCAN+rVV10 single point (56 atoms, 64 k-points): 62 s on 16 vCPUs (AMD EPYC).", "Together these used 26 vCPU-minutes."]}}